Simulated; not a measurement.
{"formula": "Fe5Pt6Al", "space_group": "Cmmm", "property": "magnetocrystalline anisotropy and orbital moments", "method": {"name": "r²SCAN with spin–orbit coupling, in the projected form, by second variation, summed by tetrahedra", "program": "dft", "known_error": "On 20 ferromagnetic metals in our tests, given their measured structures and orders, it had the measured easy direction for 16 and the anisotropy constant within a factor of two for 10, but another order can reverse its sign. r²SCAN has no unique form for spins that can tilt. On 60 random magnets with small cells, in the DFT code but with smearing, older PAW data and coarser k-meshes, the spin–orbit part in its multicollinear form, which we trust less, differed from the projected form's by a median of 21%, and had the other sign for 6. In the projected form, second variation came within 10% of self-consistent runs for 56 of the 58 of those that had both."}, "notes": ["The anisotropy field is 2K/M, the magnetic hardness is √(K/μ₀M²), and the bound on the energy product is for a coercivity as large as that field.", "With so heavy an element, second variation can be a third off a self-consistent result.", "The anisotropy is for 0 K, and includes the dipolar energy. We haven't tested the orbital moments against measurements.", "An element's sites are numbered as they come in the structure.", "The remaining notes are on the crystal's structure and ground state.", "r²SCAN puts the magnetic metals Cr, Fe and Co too low in energy beside many of their compounds, so one that has been made can seem unstable, most of all where that element is among its competing phases.", "r²SCAN can give a metal moments that are too large, or that the real one lacks, and can choose the wrong order."], "structure": {"cell": {"a": 3.899, "b": 11.724, "c": 7.337}, "sites": [["Fe", "2a", 0, 0, 0], ["Fe", "4i", 0, 0.3369, 0], ["Fe", "4j", 0, 0.3238, 0.5], ["Pt", "4l", 0, 0.5, 0.264], ["Pt", "8n", 0, 0.1667, 0.246], ["Al", "2d", 0, 0, 0.5]], "relaxed_in": "r²SCAN", "starting_structure": "a calculated one from the Alexandria database"}, "values": {"anisotropy_constant_MJ_per_m3": 2.59, "anisotropy_energy_meV_per_magnetic_atom": 0.54, "easy_axis": "c", "hard_axis": "b", "direction_is_clear_of_the_k_point_error": true, "anisotropy_field_T": 5.3, "magnetic_hardness_parameter": 1.47, "bound_on_the_energy_product_kJ_per_m3": 302, "spin_magnetisation_T": 1.23, "orbital_moments_μB": {"spins along c": {"Fe1": 0.064, "Fe2": 0.068, "Fe3": 0.072, "Pt1": 0.058, "Pt2": 0.064, "Al": 0.0}, "spins along a": {"Fe1": 0.056, "Fe2": 0.069, "Fe3": 0.065, "Pt1": 0.066, "Pt2": 0.069, "Al": -0.006}}}, "ground_state": {"method": "r²SCAN", "program": "dft", "energy_above_hull_meV_per_atom": 6, "magnetic_order": "ferromagnetic"}, "notes_on_the_results": {"notes": ["Spin–orbit coupling is added to the collinear state by second variation. In r²SCAN the spin moments within atomic spheres are Fe1 3.28, Fe2 3.32, Fe3 3.22, Pt1 0.31, Pt2 0.35, Al −0.05 μB. The magnetic atoms are taken to be those of Fe1, Fe2 and Fe3.", "The easiest direction is c. Spins along a cost 0.54 meV per magnetic atom more, and along b, the hardest, 1.13. The barrier between the first two is K = 2.59 MJ/m³, to within about 0.10 from the k-points and how they are summed.", "In meV per magnetic atom, the energy along a less that along c is made of +0.59 from spin–orbit coupling in second variation with smearing, +0.00 from removing the smearing and −0.04 from the dipolar fields between the atoms (without a sample's shape). Half the change in each element's spin–orbit energy is Fe −0.21, Pt +0.69, Al +0.00. That splits what two elements cause together equally between them, and would add up to the first part if second order were exact.", "Orbital moments are means over a site's atoms, projected on orthogonalised (Löwdin) atomic orbitals, in second variation, and positive where parallel to the atom's spin.", "The dipolar part is summed over the spin density of the run without spin–orbit coupling. It leaves out each atom's field on itself, taking an atom to be all the points that lie nearest to it.", "In its projected form, r²SCAN sees the spin density only along the direction that is being tested, so a tilt of the spins away from that direction has no exchange field.", "The finest k-mesh has 8,100 points. The directions' energies are summed on it by tetrahedra, which have no smearing but converge more slowly with the k-mesh. The density, the spin and orbital moments and the elements' shares have a Gaussian smearing of 0.1 eV. The PAW data and the cutoff, of 627 eV, are the defaults of the DFT code."]}, "run_times": {"this_property": ["r²SCAN single point (12 atoms, 300 k-points, spin-polarised): 32 s on 8 vCPUs (Intel Xeon).", "NumPy and SciPy, dipolar sum over the spin density: 5 s on 8 vCPUs (Intel Xeon).", "r²SCAN single point with force-theorem magnetic anisotropy, continued from the converged state, 2 runs (12 atoms, 300 k-points, spin-polarised): 7.0 min (2,400-point k-mesh for the non-self-consistent bands) and 22 min (8,100-point k-mesh for the non-self-consistent bands) on 8 vCPUs (Intel Xeon).", "Together these used 4.0 vCPU-hours."]}}